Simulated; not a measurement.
{"formula": "(NH4)3KCu2Cl8·4H2O", "space_group": "P-4", "property": "refractive index and optical absorption", "method": {"name": "r²SCAN+rVV10 by independent particles, moved to HSE06's gap, without excitons, local fields, phonons or spin–orbit coupling", "program": "dft", "known_error": "We have no test on magnets, and in our tests on 54 other crystals with direct gaps over 1.2 eV, it missed the refractive index measured below the gap by 3% on average."}, "notes": ["The onsets share the error of HSE06's gap. In our tests on nine magnetic oxides of copper, HSE06's gap was always wider than the measured one, by 1.4 eV on average.", "The remaining notes are on the crystal's structure and ground state.", "Without a U, the gap in r²SCAN+rVV10 of a compound with moments on an open d shell can be several times too narrow.", "r²SCAN+rVV10 can choose the wrong magnetic order, or give one to a crystal that really has none."], "caution": "Some of these results are doubtful; see the notes after them.", "structure": {"cell": {"a": 7.455, "c": 7.879}, "sites": [["K", "1a", 0, 0, 0], ["Cu", "2g", 0, 0.5, 0.2475], ["O", "2g", 0, 0.5, 0.0013], ["O", "2g", 0, 0.5, 0.4939], ["N", "1b", 0, 0, 0.5], ["N", "1c", 0.5, 0.5, 0], ["N", "1d", 0.5, 0.5, 0.5], ["H", "4h", 0.0783, 0.0811, 0.5752], ["H", "4h", 0.0752, 0.4244, 0.5664], ["H", "4h", 0.0762, 0.4252, 0.9289], ["H", "4h", 0.4176, 0.4229, 0.5753], ["H", "4h", 0.4185, 0.4221, 0.9248], ["Cl", "4h", 0.212, 0.2816, 0.2462], ["Cl", "4h", 0.2234, 0.2755, 0.7498]], "relaxed_in": "r²SCAN+rVV10", "starting_structure": "a calculated one from the Materials Project"}, "values": {"refractive_index_at_long_wavelengths": 1.64, "electronic_permittivity": 2.7, "refractive_index_at_589_nm": 1.66, "refractive_index_at_589_nm_by_polarisation": {"across c": 1.68, "along c": 1.64}, "birefringence_at_long_wavelengths": 0.03, "birefringence_at_589_nm": 0.034, "abbe_number": 39, "onset_of_direct_absorption_at_1_per_μm_eV": 3.93, "onset_above_band_gap_eV": 0.44, "onset_of_direct_absorption_at_10_per_μm_eV": 4.04, "direct_absorption_at_589_nm_per_μm": 0, "efficiency_of_an_ideal_solar_cell_0.5_μm_thick_by_direct_absorption_percent": 0.1}, "ground_state": {"method": "r²SCAN+rVV10", "program": "dft", "energy_above_hull_meV_per_atom": 0, "magnetic_order": "ferromagnetic"}, "notes_on_the_results": {"notes": ["Every transition is moved up by 2.19 eV, which makes the least direct gap 3.89 eV, as in HSE06. The band gap in HSE06 is 3.50 eV, and without a phonon or the flip of a spin nothing is absorbed between the two.", "The transition across r²SCAN+rVV10's least direct gap, at Γ, is forbidden or nearly so: its Kane energy 2|p|²/m is under 0.01 eV. No transition at that point up to 3.0 eV higher has a mean Kane energy of 1 eV.", "The polarisations' onsets lie close together: their spread, from where one reaches 1 per μm to where all do, is 0.03 eV.", "Up to 11 eV, the mean ε₂, smoothed by 0.1 eV, has peaks of 0.54 at 4.1 eV and 1.1 at 5.9 eV.", "The shift exceeds the gap that it corrects, so the strength of the absorption near the edge is uncertain. Where that absorption is strong, the index is uncertain too, even at long wavelengths. In a magnet one shift for all transitions is crude, and those within an ion's own shell, which colour many such crystals, are missing. Local fields would lower the index and the absorption most for light polarised perpendicular to its layers. In our tests on four layered semiconductors, that index less the one within the layers was 0.2 to 0.6 too high, so a large birefringence may be half the real one, and a small one many times too small or of the wrong sign."]}, "run_times": {"this_property": ["HSE06 single point with band energies (38 atoms, 3×3×3 k-mesh, bands at 6 k-points, spin-polarised): 1.7 min on 16 vCPUs (Intel Xeon).", "r²SCAN+rVV10 single point with independent-particle optics (38 atoms, 128 k-points, 183 bands, k·p interpolation between the k-points, spin-polarised): 2.5 min on 16 vCPUs (Intel Xeon).", "r²SCAN+rVV10 single point with independent-particle optics (38 atoms, 128 k-points, 1 k-point for the optics, 52 empty bands, spin-polarised): 2.0 min on 16 vCPUs (Intel Xeon).", "Together these used 99 vCPU-minutes."]}}